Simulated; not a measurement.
{"material": "amorphous SiO₂/largely crystalline HfO₂ with an oxide layer of 75% Be and 25% Ta", "family": "dipole layers between amorphous silica and largely crystalline hafnia", "design": {"dopant": "Be", "codopant": "Ta", "share": 25}, "added_cations_1e14_per_cm2": {"Be": 5.44, "Ta": 1.81}, "method": "Learned potentials made this structure. NEP89 quenched the two films, and PET-MAD relaxed them, and then, with every mass set to 25 u, melted the middle of the stack at 5000 K, held it at 3200 K for 4.5 ps, cooled it to 1400 K in 9 ps and then to 100 K, and relaxed it. r²SCAN at 500 eV (PAW, Γ point, dipole correction) then relaxed it for up to 12 steps, towards 0.12 eV/Å. Atoms tagged 0 stayed where the potentials put them, and those tagged 2 moved as one body. The undoped stacks' and crystalline oxides' values were calculated beforehand in the DFT code, with the same PAW files. A threshold shift is the vacuum step of a blank, which is the same stack with a layer of HfO₂, less this stack's.", "check_against_measurements": "This method missed its check: for six elements, differences between mean shifts were 0.32 V off, where 0.25 was allowed and predicting no change gives 0.44. That supports a large change's direction, and not its size. The other quantities are unchecked. No measured shift was compared for Be.", "limits": "There is no silicon channel, gate metal or fixed charge, and the layer was put at the interface by hand. The potentials have no explicit long-range electrostatics. PET-MAD's energies favour large dipoles more than r²SCAN's do, so it probably exaggerates differences between layers. The slab's free faces can set its gap. The melt's height is fixed by an assumed volume for each oxide, which the added thickness mostly repeats.", "note": "This is one small glass. Its step scatters from glass to glass by 0.6 to 1.2 V, depending on the layer, so only the mean of many is a prediction. A state's shares are as the DFT code divides it among the atoms, and another division would give other shares.", "zero_of_the_shifts": "The blank only adds HfO₂ to HfO₂, which should shift nothing, yet its vacuum step lies 0.26 ± 0.05 V from that of the stack with no layer, for an unknown cause. So the zero of these shifts is unsure by about that much, and those from the blank were mostly more negative than the measured ones.", "threshold_shift_of_all_cells_V": {"mean": 0.172, "standard_error": 0.075, "cells": 128, "mean_from_the_stack_with_no_layer": 0.437}, "r2SCAN": {"vacuum_step_hafnia_less_silica_eV": -2.354, "slab_gap_eV": 3.961, "highest_filled_state_shares": {"Si": 0.01, "O": 0.95, "Hf": 0.02, "Ta": 0.01, "Be": 0.02}, "lowest_empty_state_shares": {"Si": 0.0, "O": 0.4, "Hf": 0.6, "Ta": 0.0, "Be": 0.0}, "threshold_shift_V": 1.503, "largest_force_left_eV_per_angstrom": 0.655, "dopants": {"Be": {"effective_coordination_number": 3.28, "oxygen_bond_angstrom": 1.585, "share_of_its_oxygens_on_Si": 0.31, "share_of_its_oxygens_on_Hf": 0.56}, "Ta": {"effective_coordination_number": 5.16, "oxygen_bond_angstrom": 1.939, "share_of_its_oxygens_on_Si": 0.4, "share_of_its_oxygens_on_Hf": 0.3}}, "Si_O_Si_bridges": 43, "oxygens_on_one_Si": 10, "O_O_bonds": 0}, "structure_from_the_learned_potentials": {"cell_angstrom": [10.5, 10.5, 28.0], "elements": "Si O Si O O O O O O Si O O O O Si Si O Si O Si O O O O Si O Si Si O O Si O O Si Si Si O O O Si O Si O O O Si Si Si Si O O O O O O O O O O O Si Si O O Si O O Si O O O O O O O Hf Hf O O Hf O O O Hf O O Hf O Hf O O Hf O Hf O O Hf Hf O O Hf O O Hf O O O O Hf Hf Hf O O O O O Hf O Hf O O O O O O O O Hf Hf O O O Hf Hf Hf O O O O O O Hf Hf O O Ta O O Be Be O Be Be Be O O O Ta O Be O O O", "tags": "0001010000110101000111100111100111110110010100100001100100011101111000111121211111212121212121111122121121212222111221222221121112212212122212221111111111111111111", "positions_angstrom": [[9.522, 5.212, 6.439], [1.116, 10.161, 7.649], [8.882, 2.516, 6.432], [1.36, 0.339, 12.145], [2.77, 6.05, 5.606], [9.216, 2.05, 13.378], [8.828, 3.955, 5.655], [6.67, 3.954, 9.005], [2.35, 8.626, 5.724], [1.227, 9.735, 6.059], [9.948, 6.202, 12.155], [8.926, 4.436, 10.252], [7.623, 1.512, 6.165], [4.517, 8.382, 10.032], [9.323, 7.994, 6.378], [3.366, 4.456, 9.164], [2.025, 3.406, 5.344], [4.542, 7.228, 8.889], [2.175, 1.933, 7.394], [1.885, 1.231, 10.918], [8.663, 0.814, 10.983], [0.723, 1.566, 9.739], [6.619, 1.214, 17.009], [5.944, 7.46, 8.07], [6.15, 8.318, 6.691], [4.975, 10.17, 12.109], [8.697, 5.771, 11.163], [9.845, 7.754, 9.472], [2.8, 0.52, 9.72], [8.635, 5.38, 7.806], [1.447, 2.0, 5.937], [6.9, 9.482, 10.378], [6.098, 2.026, 10.909], [5.973, 6.194, 12.624], [10.146, 3.327, 13.702], [1.703, 3.981, 11.48], [1.71, 0.561, 5.216], [4.254, 3.166, 9.457], [5.791, 7.716, 12.138], [3.375, 7.465, 6.174], [9.518, 6.581, 5.596], [8.706, 0.701, 12.624], [7.717, 8.217, 6.271], [4.243, 5.785, 9.542], [3.365, 7.484, 7.8], [2.111, 4.739, 6.32], [0.946, 6.687, 11.631], [8.258, 4.146, 8.781], [6.875, 0.624, 7.331], [3.033, 4.495, 7.615], [9.944, 7.774, 7.884], [9.522, 9.903, 13.192], [0.316, 3.627, 12.239], [5.924, 9.937, 6.783], [8.842, 2.826, 8.03], [1.361, 8.026, 12.339], [4.935, 7.755, 5.719], [0.576, 4.932, 6.818], [10.242, 9.147, 5.69], [0.694, 7.045, 10.054], [8.279, 10.195, 9.846], [5.777, 2.645, 9.492], [5.98, 1.523, 8.323], [9.608, 9.273, 9.938], [5.552, 8.974, 11.131], [8.555, 6.969, 10.082], [5.909, 6.136, 14.263], [1.67, 0.915, 8.547], [10.326, 1.927, 6.06], [8.086, 10.448, 8.176], [1.918, 4.289, 9.892], [2.001, 5.506, 12.02], [5.271, 10.248, 14.918], [3.458, 3.88, 15.053], [1.427, 4.634, 22.779], [1.554, 10.282, 17.132], [8.432, 6.079, 21.249], [1.526, 0.953, 19.131], [6.043, 3.952, 15.712], [10.188, 7.252, 18.536], [8.178, 7.398, 14.607], [1.6, 3.25, 17.853], [6.675, 2.243, 20.773], [1.85, 4.248, 15.999], [1.42, 2.19, 22.716], [4.919, 1.036, 19.096], [3.176, 3.486, 22.355], [8.407, 6.166, 19.122], [6.677, 3.493, 22.36], [1.162, 5.824, 15.109], [4.93, 9.885, 22.776], [3.16, 2.219, 18.663], [10.174, 7.486, 20.758], [3.044, 7.247, 18.418], [8.69, 8.663, 18.495], [10.173, 0.671, 17.376], [6.838, 7.55, 18.589], [5.287, 5.028, 17.118], [6.68, 10.213, 20.962], [8.433, 9.891, 22.773], [8.237, 10.34, 17.376], [3.18, 4.957, 20.964], [1.17, 10.354, 15.278], [4.924, 10.388, 16.891], [10.177, 10.212, 20.952], [4.632, 3.496, 18.312], [3.175, 2.236, 20.768], [0.717, 3.056, 14.894], [4.93, 0.828, 21.253], [10.18, 8.74, 22.342], [1.428, 0.824, 21.241], [10.169, 2.24, 20.762], [5.341, 1.972, 13.534], [3.557, 8.978, 17.443], [6.928, 4.286, 18.224], [8.428, 2.198, 22.725], [4.93, 6.076, 21.252], [9.459, 3.844, 18.086], [3.182, 8.738, 22.346], [6.69, 7.491, 20.767], [3.184, 7.484, 20.763], [3.182, 10.209, 20.955], [4.924, 4.637, 22.784], [0.008, 8.157, 14.562], [6.546, 6.682, 16.778], [1.43, 7.443, 22.711], [6.332, 9.311, 17.882], [6.5, 2.374, 18.648], [10.302, 2.244, 18.632], [8.44, 7.447, 22.724], [6.679, 4.964, 20.97], [4.991, 6.579, 19.007], [8.428, 0.832, 21.247], [1.429, 6.071, 21.245], [5.071, 3.86, 14.0], [4.923, 2.194, 22.729], [1.395, 6.24, 19.141], [4.935, 7.444, 22.722], [8.429, 4.641, 22.78], [10.179, 4.958, 20.959], [1.143, 8.483, 17.937], [6.685, 8.741, 22.352], [10.176, 3.487, 22.351], [1.431, 9.885, 22.766], [9.304, 4.637, 14.257], [1.218, 9.506, 13.529], [3.229, 1.058, 17.001], [8.404, 9.773, 15.621], [6.889, 6.831, 15.212], [6.165, 0.824, 14.204], [2.531, 2.572, 11.642], [4.406, 9.847, 13.593], [9.003, 8.939, 14.461], [8.354, 4.804, 18.296], [7.403, 5.653, 12.079], [7.157, 0.533, 13.07], [3.322, 5.795, 17.091], [9.852, 6.381, 14.932], [8.335, 1.338, 19.08], [5.85, 1.186, 12.135], [9.658, 6.387, 16.806], [3.033, 9.335, 13.816], [4.934, 4.99, 12.338]]}, "structure_after_r2SCAN": {"cell_angstrom": [10.5, 10.5, 28.0], "elements": "Si O Si O O O O O O Si O O O O Si Si O Si O Si O O O O Si O Si Si O O Si O O Si Si Si O O O Si O Si O O O Si Si Si Si O O O O O O O O O O O Si Si O O Si O O Si O O O O O O O Hf Hf O O Hf O O O Hf O O Hf O Hf O O Hf O Hf O O Hf Hf O O Hf O O Hf O O O O Hf Hf Hf O O O O O Hf O Hf O O O O O O O O Hf Hf O O O Hf Hf Hf O O O O O O Hf Hf O O Ta O O Be Be O Be Be Be O O O Ta O Be O O O", "tags": "0001010000110101000111100111100111110110010100100001100100011101111000111121211111212121212121111122121121212222111221222221121112212212122212221111111111111111111", "positions_angstrom": [[9.522, 5.212, 6.439], [1.116, 10.161, 7.649], [8.882, 2.516, 6.432], [1.484, 0.343, 12.091], [2.77, 6.05, 5.606], [9.302, 1.939, 13.31], [8.828, 3.955, 5.655], [6.67, 3.954, 9.005], [2.35, 8.626, 5.724], [1.227, 9.735, 6.059], [9.948, 6.205, 12.178], [8.933, 4.434, 10.244], [7.623, 1.512, 6.165], [4.466, 8.432, 9.95], [9.323, 7.994, 6.378], [3.386, 4.466, 9.142], [2.025, 3.406, 5.344], [4.542, 7.228, 8.889], [2.175, 1.933, 7.394], [1.983, 1.244, 10.885], [8.668, 0.877, 10.843], [0.776, 1.59, 9.765], [6.633, 1.325, 16.542], [5.944, 7.46, 8.07], [6.15, 8.318, 6.691], [5.014, 9.969, 12.033], [8.672, 5.742, 11.176], [9.813, 7.717, 9.465], [2.862, 0.548, 9.674], [8.635, 5.38, 7.806], [1.447, 2.0, 5.937], [6.921, 9.498, 10.302], [5.96, 2.055, 10.976], [5.954, 6.099, 12.506], [10.209, 3.244, 13.524], [1.682, 3.951, 11.384], [1.71, 0.561, 5.216], [4.252, 3.166, 9.432], [5.953, 7.51, 11.77], [3.375, 7.465, 6.174], [9.518, 6.581, 5.596], [8.753, 0.669, 12.47], [7.717, 8.217, 6.271], [4.246, 5.792, 9.549], [3.365, 7.484, 7.8], [2.111, 4.739, 6.32], [0.956, 6.64, 11.58], [8.258, 4.146, 8.781], [6.875, 0.624, 7.331], [3.033, 4.495, 7.615], [9.944, 7.774, 7.884], [9.575, 9.839, 12.902], [0.263, 3.537, 12.011], [5.924, 9.937, 6.783], [8.842, 2.826, 8.03], [1.439, 7.994, 12.189], [4.935, 7.755, 5.719], [0.576, 4.932, 6.818], [10.242, 9.147, 5.69], [0.632, 6.92, 10.01], [8.311, 10.182, 9.793], [5.77, 2.643, 9.492], [5.98, 1.523, 8.323], [9.625, 9.244, 9.936], [5.606, 8.868, 10.998], [8.523, 6.964, 10.124], [5.696, 6.447, 14.065], [1.67, 0.915, 8.547], [10.326, 1.927, 6.06], [8.086, 10.448, 8.176], [1.92, 4.277, 9.827], [1.97, 5.437, 12.001], [5.394, 9.925, 14.797], [3.664, 4.041, 14.819], [1.416, 4.767, 22.288], [1.562, 10.344, 16.842], [8.421, 6.212, 20.758], [1.556, 1.093, 18.654], [6.177, 3.913, 14.688], [10.141, 7.279, 18.07], [8.147, 7.456, 14.2], [1.577, 3.426, 17.456], [6.664, 2.376, 20.282], [1.953, 4.434, 15.669], [1.409, 2.323, 22.225], [4.958, 1.242, 18.615], [3.165, 3.619, 21.864], [8.33, 6.218, 18.657], [6.666, 3.626, 21.868], [1.077, 5.916, 14.809], [4.919, 10.017, 22.284], [3.214, 2.404, 18.158], [10.163, 7.619, 20.267], [3.051, 7.299, 17.964], [8.693, 8.69, 18.009], [10.148, 0.725, 17.011], [6.766, 7.582, 18.14], [5.324, 5.053, 16.06], [6.669, 10.346, 20.471], [8.422, 10.024, 22.282], [8.233, 10.404, 17.0], [3.169, 5.09, 20.472], [1.1, 10.485, 15.011], [4.918, 10.471, 16.657], [10.166, 10.345, 20.461], [4.668, 3.577, 17.497], [3.164, 2.369, 20.277], [0.931, 3.113, 14.576], [4.919, 0.96, 20.762], [10.169, 8.872, 21.85], [1.417, 0.957, 20.75], [10.158, 2.373, 20.271], [5.168, 1.493, 13.462], [3.493, 9.126, 17.184], [6.901, 4.463, 17.308], [8.417, 2.331, 22.234], [4.919, 6.208, 20.761], [9.261, 3.831, 17.667], [3.17, 8.871, 21.855], [6.679, 7.624, 20.276], [3.172, 7.617, 20.272], [3.171, 10.342, 20.464], [4.913, 4.769, 22.292], [-0.02, 8.17, 14.407], [6.468, 6.839, 16.328], [1.418, 7.576, 22.22], [6.337, 9.439, 17.634], [6.582, 2.612, 18.074], [10.281, 2.349, 18.167], [8.429, 7.58, 22.233], [6.668, 5.096, 20.479], [4.936, 6.736, 18.639], [8.417, 0.964, 20.756], [1.418, 6.203, 20.754], [4.883, 3.414, 13.392], [4.912, 2.326, 22.238], [1.383, 6.294, 18.658], [4.924, 7.576, 22.231], [8.418, 4.774, 22.289], [10.168, 5.09, 20.468], [1.077, 8.488, 17.431], [6.674, 8.874, 21.86], [10.164, 3.62, 21.86], [1.42, 10.017, 22.275], [9.33, 4.515, 14.082], [1.262, 9.463, 13.404], [3.22, 1.154, 16.579], [8.318, 9.816, 15.237], [6.78, 7.178, 14.839], [6.26, 0.534, 14.108], [2.614, 2.611, 11.643], [4.417, 9.721, 13.52], [9.017, 8.938, 14.162], [8.371, 5.041, 17.486], [7.436, 5.514, 12.151], [7.209, 0.471, 12.911], [3.357, 5.939, 16.573], [9.741, 6.339, 14.555], [8.304, 1.408, 18.638], [5.838, 0.947, 12.05], [9.41, 6.21, 16.446], [3.052, 9.222, 13.807], [4.954, 4.903, 12.113]]}, "run_times": ["melt and quench of 2 cells with the learned potential PET-MAD, 64 runs (163 atoms): 3,108 to 7,064 s each on 4 vCPUs (AMD EPYC).", "r²SCAN relaxation, 128 runs (163 atoms): 104 to 1,560 s each on 16 vCPUs (AMD EPYC, Intel Xeon).", "HSE06 single point, 4 runs (163 atoms): 369 to 661 s each on 16 vCPUs (AMD EPYC, Intel Xeon)."]}